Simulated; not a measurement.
{"formula": "Cu2PtSi", "space_group": "Immm", "property": "electric field gradients and quadrupole couplings", "method": {"name": "r²SCAN", "program": "dft", "known_error": "These runs use's own PAW data, which differ from the ground state's."}, "notes": ["The gradients are for atoms at rest. Vzz is the tensor's principal value of largest size. A coupling is the size of eQVzz/h, for the isotope's tabulated quadrupole moment Q (Stone, IAEA, INDC(NDS)-0833, 2021).", "Spin–orbit coupling is left out, which can move the gradients at and beside Pt. In our tests it moved some heavy elements' by next to nothing, and Bi's in Bi₂Se₃ by over half.", "We haven't compared a gradient at Pt with measurement, so the known error doesn't cover it."], "caution": "Some of these results are doubtful; see the notes after them.", "structure": {"cell": {"a": 3.38, "b": 3.727, "c": 8.046}, "sites": [["Cu", "4i", 0, 0, 0.2605], ["Pt", "2b", 0, 0.5, 0.5], ["Si", "2d", 0.5, 0, 0.5]], "relaxed_in": "r²SCAN", "starting_structure": "a calculated one from the Alexandria database"}, "values": {"sites": {"Cu": {"Vzz_1e21_V_per_m2": -1.46, "asymmetry": 0.37, "isotope": "63Cu", "quadrupole_coupling_size_MHz": 7.74, "highest_NQR_line_MHz": 3.96}, "Pt": {"Vzz_1e21_V_per_m2": -23.1, "asymmetry": 0.42, "Vzz_axis": "along c"}, "Si": {"Vzz_1e21_V_per_m2": 2.57, "asymmetry": 0.41}}}, "ground_state": {"method": "r²SCAN", "program": "dft", "energy_above_hull_meV_per_atom": 80, "magnetic_order": "none"}, "notes_on_the_results": {"notes": ["By Löwdin's projections in the DFT code, Pt's d orbitals hold 9.10 electrons, and dxy + dx²−y² − (dxz + dyz)/2 − dz² is −0.16, with z along the axis of Vzz. These counts move charge from anions to cations, so they compare only between sites with like neighbours, and to about 0.03 electron. A positive imbalance makes Vzz more positive, but uneven p orbitals, which aren't counted, often outweigh it.", "The gradient at Pt is what is left of large parts that cancel.", "At Cu and Si, a coarser mesh of k-points may change the gradient by up to a quarter, or by 0.04 × 10²¹ V/m² where it is small."]}, "run_times": {"this_property": ["r²SCAN single point with electric field gradients (4 atoms, 21,296 k-points): 2.2 min on 4 vCPUs (Intel Xeon).", "r²SCAN single point with electric field gradients on a coarser k-mesh as a check (4 atoms, 8,192 k-points): 91 s on 4 vCPUs (Intel Xeon).", "r²SCAN single point (4 atoms, 4,320 k-points): 29 s on 4 vCPUs (AMD EPYC).", "Together these used 17 vCPU-minutes."]}}